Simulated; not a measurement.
{"formula": "MgZrSn", "space_group": "Pnma", "property": "electric field gradients and quadrupole couplings", "method": {"name": "r²SCAN", "program": "dft", "known_error": "In our tests on 74 crystals, 83 quadrupole couplings of various elements lay typically 10% from the measured ones, and within 25% four times in five, though small ones can be far off."}, "notes": ["The gradients are for atoms at rest. Vzz is the tensor's principal value of largest size. A coupling is the size of eQVzz/h, for the isotope's tabulated quadrupole moment Q (Stone, IAEA, INDC(NDS)-0833, 2021).", "Spin–orbit coupling is left out, which can move the gradients at and beside Sn. In our tests it moved some heavy elements' by next to nothing, and Bi's in Bi₂Se₃ by over half."], "caution": "Some of these results are doubtful; see the notes after them.", "values": {"sites": {"Mg": {"Vzz_1e21_V_per_m2": -0.31, "asymmetry": 0.8, "Vzz_axis": "towards a neighbouring Sn", "isotope": "25Mg", "quadrupole_coupling_size_MHz": 1.48, "highest_NQR_line_MHz": 0.404}, "Zr": {"Vzz_1e21_V_per_m2": -1.28, "asymmetry": 0.64, "isotope": "91Zr", "quadrupole_coupling_size_MHz": 5.46, "highest_NQR_line_MHz": 1.53}, "Sn": {"Vzz_1e21_V_per_m2": 9.37, "asymmetry": 0.27}}}, "structure": {"cell": {"a": 7.217, "b": 4.163, "c": 8.803}, "sites": [["Mg", "4c", 0.1483, 0.25, 0.0608], ["Zr", "4c", 0.034, 0.25, 0.6605], ["Sn", "4c", 0.261, 0.25, 0.3606]], "relaxed_in": "r²SCAN", "starting_structure": "a calculated one from the Alexandria database"}, "ground_state": {"method": "r²SCAN", "program": "dft", "energy_above_hull_meV_per_atom": 67, "magnetic_order": "none"}, "notes_on_the_results": {"notes": ["At Zr and Sn, a coarser mesh of k-points may change the gradient by up to a quarter, or by 0.04 × 10²¹ V/m² where it is small.", "Where the asymmetry is near 1, Vzz's sign and axis say little."]}, "run_times": {"this_property": ["r²SCAN single point with electric field gradients (12 atoms, 756 k-points): 9 s on 16 vCPUs (AMD EPYC).", "r²SCAN single point with electric field gradients (12 atoms, 320 k-points): 66 s on 4 vCPUs (Intel Xeon).", "Together these used 6.8 vCPU-minutes."]}}